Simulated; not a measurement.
{"material": "amorphous Mg₀.₉P₀.₁O₁.₁₅ on GaN", "family": "amorphous insulators on GaN and silicon carbide", "design": {"channel": "GaN", "host": "Mg", "guest": "P", "share": 0.1, "nitrogen": 0}, "what": "one periodic stack of amorphous Mg₀.₉P₀.₁O₁.₁₅ and GaN(0001), with two interfaces", "formula": "Ga120Mg56H18N120O80P6", "method": "Quenched from the melt with the learned potential PET-MAD, and partly relaxed in r²SCAN with the channel's inner planes held. The barriers use this stack's line-up, HSE06 edges for the channel, and dielectric-dependent PBE0 edges for the vibrating glass. The channel is two mirrored halves, whose backs are capped with hydrogen and face each other across a gap.", "check_against_measurements": {"summary": "Barriers for holes were compared with 18 photoemission values from three groups, mostly of simple oxides on GaN. A change of insulator within one group's values was 0.63 eV off, against 1.03 eV for predicting no change, but among the metal oxides alone it was hardly better than predicting no change. Barriers for electrons failed the same check (1.6 eV off, no better than no change), and oxynitrides, the interface's own dipole and the other properties are unchecked.", "properties": {"barrier for holes": {"bar": "missed, with an error in a change of 0.63 eV, where 0.5 was allowed and predicting no change gives 1.03", "least_change_taken_as_resolved": "0.65 eV"}}, "failed": {"barrier for electrons": "an error in a change of 1.63 eV, against a bar of 0.50 and 1.60 for predicting no change"}}, "known_limit": "Against 12 measured cases on GaN and SiC, ten of this method's conduction edges were within about 0.8 eV, as often high as low. MgO's was about 3 eV too low, and that of an oxide of Al and Ti 1.5 eV too high. So a change in the barrier for electrons between insulators was no better than predicting none.", "caveats": ["By our own rule, a cell is partly crystallised if its cations' strongest Bragg peak is over half a perfect crystal's. Glassy ones have 0.15 to 0.4 of it, and some lie between.", "The hybrid's gaps of these glasses can miss those of real films by about 2 eV either way. Silica's is 9.9 eV against a measured 8.9 (Afanas'ev and Stesmans, 2000), and MgO's barriers on GaN are 2.3 eV for holes and 0.1 for electrons, against a measured 1.2 and 2.8 (Supardan and colleagues, 2019)."], "why_null": "On GaN, this method put the conduction edge about 3 eV too low for MgO, and 1.5 eV too high for an oxide of Al and Ti, so it gives no barrier for electrons for insulators like those.", "against_photoemission": "This very pair wasn't compared. In the check's MgO on GaN, the insulator's conduction edge over the channel's valence edge is 2.91 eV below one group's measured value, and the barrier for holes is 1.12 eV above one group's measured value. This design may miss by another amount.", "quench_ps": 14.1, "partly_crystallised": false, "strongest_bragg_peak_of_the_cations": 0.477, "barriers_ev": {"electrons": null, "holes": 2.453}, "r2scan_gap_at_one_k_point_ev": 2.407, "largest_force_left_ev_angstrom": 0.082, "structure_from_learned_potential": {"lattice_angstrom": [[9.567, 5.524, 0.0], [-9.567, 5.524, 0.0], [0.0, 0.0, 46.11]], "sites_fractional": [["Ga", 0.0036, 0.4992, 0.6104], ["Ga", 0.1703, 0.8306, 0.6092], ["Ga", 0.002, 0.0013, 0.6073], ["Ga", 0.1693, 0.3317, 0.6077], ["Ga", 0.3367, 0.6629, 0.6093], ["Ga", 0.3373, 0.1649, 0.6062], ["Ga", 0.5093, 0.5003, 0.6079], ["Ga", 0.6692, 0.8329, 0.6095], ["Ga", 0.4999, 0.9952, 0.6086], ["Ga", 0.6716, 0.3322, 0.609], ["Ga", 0.8392, 0.6679, 0.6089], ["Ga", 0.8335, 0.1648, 0.6094], ["N", 0.1695, 0.6635, 0.5953], ["N", 0.3347, 0.9956, 0.5941], ["N", 0.1697, 0.1666, 0.5937], ["N", 0.3386, 0.498, 0.5949], ["N", 0.5016, 0.8296, 0.5948], ["N", 0.5063, 0.3331, 0.5941], ["N", 0.6732, 0.6689, 0.5947], ["N", 0.8335, 0.9997, 0.5946], ["N", 0.667, 0.1638, 0.595], ["N", 0.8378, 0.4998, 0.5953], ["N", 0.0047, 0.8339, 0.5948], ["N", 0.0008, 0.3319, 0.5953], ["Ga", 0.167, 0.666, 0.5527], ["Ga", 0.3334, 0.9988, 0.552], ["Ga", 0.1669, 0.1668, 0.5517], ["Ga", 0.334, 0.5, 0.5524], ["Ga", 0.5002, 0.8327, 0.5525], ["Ga", 0.5013, 0.3336, 0.5519], ["Ga", 0.6678, 0.6675, 0.5523], ["Ga", 0.8328, 0.0001, 0.5523], ["Ga", 0.6667, 0.1662, 0.5525], ["Ga", 0.8341, 0.5, 0.5527], ["Ga", 0.0009, 0.8332, 0.5524], ["Ga", 0.9997, 0.3332, 0.5526], ["N", 0.0, 0.5, 0.5383], ["N", 0.1667, 0.8333, 0.5383], ["N", 0.0, 0.0, 0.5383], ["N", 0.1667, 0.3333, 0.5383], ["N", 0.3333, 0.6667, 0.5383], ["N", 0.3333, 0.1667, 0.5383], ["N", 0.5, 0.5, 0.5383], ["N", 0.6667, 0.8333, 0.5383], ["N", 0.5, 0.0, 0.5383], ["N", 0.6667, 0.3333, 0.5383], ["N", 0.8333, 0.6667, 0.5383], ["N", 0.8333, 0.1667, 0.5383], ["Ga", 0.0, 0.5, 0.4958], ["Ga", 0.1667, 0.8333, 0.4958], ["Ga", 0.0, 0.0, 0.4958], ["Ga", 0.1667, 0.3333, 0.4958], ["Ga", 0.3333, 0.6667, 0.4958], ["Ga", 0.3333, 0.1667, 0.4958], ["Ga", 0.5, 0.5, 0.4958], ["Ga", 0.6667, 0.8333, 0.4958], ["Ga", 0.5, 0.0, 0.4958], ["Ga", 0.6667, 0.3333, 0.4958], ["Ga", 0.8333, 0.6667, 0.4958], ["Ga", 0.8333, 0.1667, 0.4958], ["N", 0.1667, 0.6667, 0.482], ["N", 0.3333, 1.0, 0.482], ["N", 0.1667, 0.1667, 0.482], ["N", 0.3333, 0.5, 0.482], ["N", 0.5, 0.8333, 0.482], ["N", 0.5, 0.3333, 0.482], ["N", 0.6667, 0.6667, 0.482], ["N", 0.8333, 1.0, 0.482], ["N", 0.6667, 0.1667, 0.482], ["N", 0.8333, 0.5, 0.482], ["N", 0.0, 0.8333, 0.482], ["N", 1.0, 0.3333, 0.482], ["Ga", 0.1667, 0.6667, 0.4395], ["Ga", 0.3333, 1.0, 0.4395], ["Ga", 0.1667, 0.1667, 0.4395], ["Ga", 0.3333, 0.5, 0.4395], ["Ga", 0.5, 0.8333, 0.4395], ["Ga", 0.5, 0.3333, 0.4395], ["Ga", 0.6667, 0.6667, 0.4395], ["Ga", 0.8333, 1.0, 0.4395], ["Ga", 0.6667, 0.1667, 0.4395], ["Ga", 0.8333, 0.5, 0.4395], ["Ga", 0.0, 0.8333, 0.4395], ["Ga", 1.0, 0.3333, 0.4395], ["N", 0.0, 0.5, 0.4256], ["N", 0.1667, 0.8333, 0.4256], ["N", 0.0, 0.0, 0.4256], ["N", 0.1667, 0.3333, 0.4256], ["N", 0.3333, 0.6667, 0.4256], ["N", 0.3333, 0.1667, 0.4256], ["N", 0.5, 0.5, 0.4256], ["N", 0.6667, 0.8333, 0.4256], ["N", 0.5, 0.0, 0.4256], ["N", 0.6667, 0.3333, 0.4256], ["N", 0.8333, 0.6667, 0.4256], ["N", 0.8333, 0.1667, 0.4256], ["Ga", 0.0, 0.5, 0.3832], ["Ga", 0.1667, 0.8333, 0.3832], ["Ga", 0.0, 0.0, 0.3832], ["Ga", 0.1667, 0.3333, 0.3832], ["Ga", 0.3333, 0.6667, 0.3832], ["Ga", 0.3333, 0.1667, 0.3832], ["Ga", 0.5, 0.5, 0.3832], ["Ga", 0.6667, 0.8333, 0.3832], ["Ga", 0.5, 0.0, 0.3832], ["Ga", 0.6667, 0.3333, 0.3832], ["Ga", 0.8333, 0.6667, 0.3832], ["Ga", 0.8333, 0.1667, 0.3832], ["N", 0.1667, 0.6667, 0.3693], ["N", 0.3333, 1.0, 0.3693], ["N", 0.1667, 0.1667, 0.3693], ["N", 0.3333, 0.5, 0.3693], ["N", 0.5, 0.8333, 0.3693], ["N", 0.5, 0.3333, 0.3693], ["N", 0.6667, 0.6667, 0.3693], ["N", 0.8333, 1.0, 0.3693], ["N", 0.6667, 0.1667, 0.3693], ["N", 0.8333, 0.5, 0.3693], ["N", 0.0, 0.8333, 0.3693], ["N", 1.0, 0.3333, 0.3693], ["H", 0.3333, 1.0, 0.3472], ["H", 0.1667, 0.1667, 0.3472], ["H", 0.3333, 0.5, 0.3472], ["H", 0.5, 0.8333, 0.3472], ["H", 0.6667, 0.6667, 0.3472], ["H", 0.6667, 0.1667, 0.3472], ["H", 0.8333, 0.5, 0.3472], ["H", 0.0, 0.8333, 0.3472], ["H", 1.0, 0.3333, 0.3472], ["Ga", 0.9994, 0.4997, 0.9991], ["Ga", 0.1661, 0.8333, 0.0001], ["Ga", 0.0003, 0.0013, 0.0006], ["Ga", 0.1644, 0.3335, 0.9998], ["Ga", 0.3308, 0.666, 0.0016], ["Ga", 0.3296, 0.1661, 0.0003], ["Ga", 0.5003, 0.4996, 0.0001], ["Ga", 0.6685, 0.8301, 0.0008], ["Ga", 0.4976, 0.9988, 0.001], ["Ga", 0.6628, 0.3311, 0.9994], ["Ga", 0.8302, 0.6602, 0.999], ["Ga", 0.8311, 0.1638, 0.002], ["N", 0.1628, 0.6653, 0.0143], ["N", 0.3313, 1.0, 0.0144], ["N", 0.1647, 0.1675, 0.0144], ["N", 0.3327, 0.4983, 0.0141], ["N", 0.5015, 0.8329, 0.0142], ["N", 0.4983, 0.3321, 0.0138], ["N", 0.6672, 0.6636, 0.0142], ["N", 0.8327, 0.9977, 0.0147], ["N", 0.6642, 0.1666, 0.0143], ["N", 0.8312, 0.496, 0.0133], ["N", 0.9961, 0.8304, 0.0133], ["N", 0.9987, 0.334, 0.014], ["Ga", 0.1657, 0.6664, 0.0564], ["Ga", 0.333, 0.0, 0.0564], ["Ga", 0.1666, 0.167, 0.0564], ["Ga", 0.3333, 0.4994, 0.0563], ["Ga", 0.5005, 0.8335, 0.0564], ["Ga", 0.5, 0.3331, 0.0561], ["Ga", 0.6671, 0.6661, 0.0563], ["Ga", 0.8335, 0.9996, 0.0567], ["Ga", 0.6662, 0.167, 0.0564], ["Ga", 0.8333, 0.4995, 0.0559], ["Ga", 0.9994, 0.8327, 0.0558], ["Ga", 0.0004, 0.3341, 0.0562], ["N", 0.0, 0.5, 0.0702], ["N", 0.1667, 0.8333, 0.0702], ["N", 0.0, 0.0, 0.0702], ["N", 0.1667, 0.3333, 0.0702], ["N", 0.3333, 0.6667, 0.0702], ["N", 0.3333, 0.1667, 0.0702], ["N", 0.5, 0.5, 0.0702], ["N", 0.6667, 0.8333, 0.0702], ["N", 0.5, 0.0, 0.0702], ["N", 0.6667, 0.3333, 0.0702], ["N", 0.8333, 0.6667, 0.0702], ["N", 0.8333, 0.1667, 0.0702], ["Ga", 0.0, 0.5, 0.1127], ["Ga", 0.1667, 0.8333, 0.1127], ["Ga", 0.0, 0.0, 0.1127], ["Ga", 0.1667, 0.3333, 0.1127], ["Ga", 0.3333, 0.6667, 0.1127], ["Ga", 0.3333, 0.1667, 0.1127], ["Ga", 0.5, 0.5, 0.1127], ["Ga", 0.6667, 0.8333, 0.1127], ["Ga", 0.5, 0.0, 0.1127], ["Ga", 0.6667, 0.3333, 0.1127], ["Ga", 0.8333, 0.6667, 0.1127], ["Ga", 0.8333, 0.1667, 0.1127], ["N", 0.1667, 0.6667, 0.1265], ["N", 0.3333, 1.0, 0.1265], ["N", 0.1667, 0.1667, 0.1265], ["N", 0.3333, 0.5, 0.1265], ["N", 0.5, 0.8333, 0.1265], ["N", 0.5, 0.3333, 0.1265], ["N", 0.6667, 0.6667, 0.1265], ["N", 0.8333, 1.0, 0.1265], ["N", 0.6667, 0.1667, 0.1265], ["N", 0.8333, 0.5, 0.1265], ["N", 0.0, 0.8333, 0.1265], ["N", 1.0, 0.3333, 0.1265], ["Ga", 0.1667, 0.6667, 0.169], ["Ga", 0.3333, 1.0, 0.169], ["Ga", 0.1667, 0.1667, 0.169], ["Ga", 0.3333, 0.5, 0.169], ["Ga", 0.5, 0.8333, 0.169], ["Ga", 0.5, 0.3333, 0.169], ["Ga", 0.6667, 0.6667, 0.169], ["Ga", 0.8333, 1.0, 0.169], ["Ga", 0.6667, 0.1667, 0.169], ["Ga", 0.8333, 0.5, 0.169], ["Ga", 0.0, 0.8333, 0.169], ["Ga", 1.0, 0.3333, 0.169], ["N", 0.0, 0.5, 0.1829], ["N", 0.1667, 0.8333, 0.1829], ["N", 0.0, 0.0, 0.1829], ["N", 0.1667, 0.3333, 0.1829], ["N", 0.3333, 0.6667, 0.1829], ["N", 0.3333, 0.1667, 0.1829], ["N", 0.5, 0.5, 0.1829], ["N", 0.6667, 0.8333, 0.1829], ["N", 0.5, 0.0, 0.1829], ["N", 0.6667, 0.3333, 0.1829], ["N", 0.8333, 0.6667, 0.1829], ["N", 0.8333, 0.1667, 0.1829], ["Ga", 0.0, 0.5, 0.2253], ["Ga", 0.1667, 0.8333, 0.2253], ["Ga", 0.0, 0.0, 0.2253], ["Ga", 0.1667, 0.3333, 0.2253], ["Ga", 0.3333, 0.6667, 0.2253], ["Ga", 0.3333, 0.1667, 0.2253], ["Ga", 0.5, 0.5, 0.2253], ["Ga", 0.6667, 0.8333, 0.2253], ["Ga", 0.5, 0.0, 0.2253], ["Ga", 0.6667, 0.3333, 0.2253], ["Ga", 0.8333, 0.6667, 0.2253], ["Ga", 0.8333, 0.1667, 0.2253], ["N", 0.1667, 0.6667, 0.2392], ["N", 0.3333, 1.0, 0.2392], ["N", 0.1667, 0.1667, 0.2392], ["N", 0.3333, 0.5, 0.2392], ["N", 0.5, 0.8333, 0.2392], ["N", 0.5, 0.3333, 0.2392], ["N", 0.6667, 0.6667, 0.2392], ["N", 0.8333, 1.0, 0.2392], ["N", 0.6667, 0.1667, 0.2392], ["N", 0.8333, 0.5, 0.2392], ["N", 0.0, 0.8333, 0.2392], ["N", 1.0, 0.3333, 0.2392], ["H", 0.3333, 1.0, 0.2613], ["H", 0.1667, 0.1667, 0.2613], ["H", 0.3333, 0.5, 0.2613], ["H", 0.5, 0.8333, 0.2613], ["H", 0.6667, 0.6667, 0.2613], ["H", 0.6667, 0.1667, 0.2613], ["H", 0.8333, 0.5, 0.2613], ["H", 0.0, 0.8333, 0.2613], ["H", 1.0, 0.3333, 0.2613], ["O", 0.7297, 0.0759, 0.8114], ["Mg", 0.1836, 0.3112, 0.718], ["Mg", 0.3362, 0.1497, 0.7199], ["O", 0.8289, 0.1653, 0.6501], ["O", 0.5328, 0.6618, 0.7037], ["Mg", 0.0347, 0.0032, 0.7181], ["Mg", 0.069, 0.121, 0.7789], ["Mg", 0.5788, 0.9086, 0.7893], ["P", 0.1262, 0.1702, 0.8736], ["O", 0.7054, 0.5123, 0.7029], ["O", 0.8675, 0.8736, 0.807], ["O", 0.1525, 0.0246, 0.8008], ["O", 0.7318, 0.8531, 0.761], ["Mg", 0.3341, 0.9999, 0.6683], ["O", 0.4729, 0.3313, 0.9094], ["Mg", 0.3913, 0.4242, 0.8849], ["P", 0.7755, 0.5527, 0.8648], ["Mg", 0.6922, 0.8356, 0.7192], ["Mg", 0.8028, 0.2225, 0.7817], ["O", 0.3356, 0.5094, 0.9156], ["O", 0.7299, 0.6334, 0.782], ["O", 0.0106, 0.0282, 0.8608], ["Mg", 0.4998, 0.8242, 0.6698], ["O", 0.4155, 0.9129, 0.812], ["Mg", 0.4829, 0.1572, 0.9417], ["Mg", 0.8425, 0.16, 0.7253], ["O", 0.3292, 0.0116, 0.9126], ["O", 0.1892, 0.1692, 0.744], ["O", 0.2772, 0.2015, 0.8626], ["Mg", 0.9982, 0.1687, 0.9412], ["O", 0.7466, 0.59, 0.8955], ["O", 0.8648, 0.351, 0.7095], ["Mg", 0.225, 0.4385, 0.8312], ["O", 0.6601, 0.3293, 0.9581], ["O", 0.1663, 0.5371, 0.8039], ["Mg", 0.017, 0.857, 0.6654], ["O", 0.5071, 0.5058, 0.9597], ["O", 0.1316, 0.1661, 0.9069], ["O", 0.8509, 0.6746, 0.6495], ["Mg", 0.8254, 0.9991, 0.8367], ["O", 0.1254, 0.4769, 0.7034], ["Mg", 0.8879, 0.8301, 0.8801], ["Mg", 0.6523, 0.3137, 0.7216], ["Mg", 0.8399, 0.0038, 0.6696], ["P", 0.8102, 0.1662, 0.8996], ["O", 0.4987, 0.0015, 0.9609], ["O", 0.9972, 0.6125, 0.705], ["O", 0.0248, 0.499, 0.7512], ["P", 0.7388, 0.7743, 0.788], ["O", 0.8487, 0.8369, 0.6963], ["O", 0.7805, 0.4181, 0.8636], ["Mg", 0.015, 0.6784, 0.9401], ["O", 0.3546, 0.799, 0.6998], ["O", 0.2185, 0.3077, 0.8], ["O", 0.6866, 0.9987, 0.703], ["O", 0.6591, 0.17, 0.7515], ["O", 0.0052, 0.0077, 0.96], ["Mg", 0.7243, 0.2376, 0.8389], ["O", 0.0033, 0.0104, 0.6471], ["Mg", 0.0049, 0.3219, 0.6668], ["O", 0.7913, 0.1415, 0.8666], ["Mg", 0.5018, 0.3187, 0.6657], ["O", 0.508, 0.1656, 0.6948], ["O", 0.3393, 0.6513, 0.6498], ["Mg", 0.4862, 0.6646, 0.9434], ["O", 0.103, 0.7476, 0.7929], ["O", 0.4727, 0.2903, 0.8001], ["O", 0.655, 0.5343, 0.8437], ["O", 0.1911, 0.6871, 0.9106], ["Mg", 0.3341, 0.3452, 0.9416], ["P", 0.0044, 0.4876, 0.7182], ["O", 0.6783, 0.3314, 0.6496], ["O", 0.8295, 0.6503, 0.9579], ["P", 0.4025, 0.9423, 0.8442], ["O", 0.8272, 0.1562, 0.9622], ["Mg", 0.3402, 0.8364, 0.9399], ["Mg", 0.6468, 0.4809, 0.9358], ["Mg", 0.836, 0.5048, 0.6678], ["Mg", 0.3465, 0.6666, 0.89], ["O", 0.8039, 0.0292, 0.9112], ["O", 0.9637, 0.2197, 0.7632], ["Mg", 0.4639, 0.9562, 0.7289], ["Mg", 0.1895, 0.6741, 0.6709], ["O", 0.3456, 0.3389, 0.6925], ["Mg", 0.0419, 0.8433, 0.82], ["O", 0.4938, 0.9843, 0.6487], ["O", 0.389, 0.5566, 0.8566], ["O", 0.172, 0.332, 0.6482], ["O", 0.5025, 0.816, 0.9169], ["Mg", 0.353, 0.4865, 0.6636], ["O", 0.0001, 0.1662, 0.699], ["O", 0.1599, 0.3355, 0.9595], ["O", 0.1139, 0.2911, 0.8613], ["O", 0.181, 0.0169, 0.6915], ["O", 0.607, 0.7502, 0.8056], ["O", 0.0102, 0.8398, 0.9127], ["O", 0.6701, 0.8334, 0.6499], ["Mg", 0.8737, 0.695, 0.7218], ["O", 0.4318, 0.8033, 0.7598], ["O", 0.9947, 0.8537, 0.7449], ["O", 0.4464, 0.8536, 0.8625], ["Mg", 0.169, 0.0027, 0.9393], ["Mg", 0.1439, 0.4069, 0.7725], ["O", 0.9114, 0.6908, 0.854], ["Mg", 0.5812, 0.6676, 0.8439], ["O", 0.6812, 0.1666, 0.9125], ["Mg", 0.3574, 0.336, 0.7681], ["O", 0.5261, 0.5022, 0.6483], ["O", 0.3425, 0.1638, 0.6456], ["Mg", 0.2922, 0.1914, 0.8191], ["O", 0.4993, 0.3271, 0.7426], ["Mg", 0.1746, 0.512, 0.9392], ["Mg", 0.1782, 0.8419, 0.8921], ["O", 0.4997, 0.1016, 0.8512], ["Mg", 0.497, 0.1771, 0.7699], ["O", 0.1711, 0.8387, 0.9603], ["Mg", 0.5093, 0.4787, 0.7173], ["O", 0.3255, 0.1727, 0.9602], ["Mg", 0.2774, 0.7385, 0.79], ["O", 0.8006, 0.3801, 0.8033], ["O", 0.7227, 0.8347, 0.8638], ["O", 0.1709, 0.8258, 0.6498], ["Mg", 0.9931, 0.5447, 0.7939], ["O", 0.349, 0.0202, 0.7494], ["Mg", 0.6219, 0.9069, 0.8847], ["Mg", 0.1621, 0.9159, 0.7665], ["O", 0.2497, 0.9011, 0.8516], ["Mg", 0.8563, 0.8314, 0.9452], ["Mg", 0.6543, 0.9809, 0.9446], ["Mg", 0.1818, 0.1663, 0.6649], ["O", 0.9421, 0.2926, 0.9113], ["Mg", 0.6859, 0.6751, 0.6691], ["Mg", 0.6619, 0.4507, 0.8044], ["O", 0.3275, 0.6693, 0.9622], ["O", 0.3097, 0.4678, 0.7456], ["Mg", 0.4143, 0.1629, 0.8842], ["O", 0.9957, 0.4987, 0.9578], ["Mg", 0.6498, 0.1464, 0.6677], ["Mg", 0.8268, 0.3206, 0.9452], ["O", 0.0059, 0.4974, 0.6511], ["O", 0.679, 0.8237, 0.9602], ["Mg", 0.3754, 0.6621, 0.728]]}, "structure_after_r2scan": {"lattice_angstrom": [[9.567, 5.524, 0.0], [-9.567, 5.524, 0.0], [0.0, 0.0, 46.11]], "sites_fractional": [["Ga", 0.0012, 0.5002, 0.61], ["Ga", 0.1679, 0.832, 0.6089], ["Ga", 0.9995, 0.0025, 0.6069], ["Ga", 0.1673, 0.333, 0.6073], ["Ga", 0.3345, 0.6641, 0.609], ["Ga", 0.3351, 0.166, 0.606], ["Ga", 0.5072, 0.5012, 0.6077], ["Ga", 0.6667, 0.8335, 0.6092], ["Ga", 0.4977, 0.9962, 0.6084], ["Ga", 0.6691, 0.3326, 0.609], ["Ga", 0.837, 0.6689, 0.6087], ["Ga", 0.831, 0.1659, 0.6089], ["N", 0.1677, 0.6649, 0.5952], ["N", 0.3329, 0.9969, 0.594], ["N", 0.1678, 0.1677, 0.5935], ["N", 0.3371, 0.4993, 0.5947], ["N", 0.4995, 0.8307, 0.5947], ["N", 0.5045, 0.3341, 0.594], ["N", 0.6712, 0.6697, 0.5946], ["N", 0.8312, 0.0005, 0.5944], ["N", 0.665, 0.1649, 0.5948], ["N", 0.8354, 0.5006, 0.5952], ["N", 0.0028, 0.8349, 0.5947], ["N", 0.9991, 0.3332, 0.5951], ["Ga", 0.1667, 0.6663, 0.5527], ["Ga", 0.3332, 0.999, 0.552], ["Ga", 0.1667, 0.1669, 0.5517], ["Ga", 0.3341, 0.5002, 0.5523], ["Ga", 0.5, 0.8329, 0.5525], ["Ga", 0.5012, 0.3339, 0.552], ["Ga", 0.6677, 0.6676, 0.5524], ["Ga", 0.8325, 0.0, 0.5523], ["Ga", 0.6663, 0.1664, 0.5525], ["Ga", 0.8337, 0.5001, 0.5527], ["Ga", 0.0005, 0.8333, 0.5524], ["Ga", 0.9995, 0.3334, 0.5525], ["N", 0.0, 0.5, 0.5383], ["N", 0.1667, 0.8333, 0.5383], ["N", 0.0, 0.0, 0.5383], ["N", 0.1667, 0.3333, 0.5383], ["N", 0.3333, 0.6667, 0.5383], ["N", 0.3333, 0.1667, 0.5383], ["N", 0.5, 0.5, 0.5383], ["N", 0.6667, 0.8333, 0.5383], ["N", 0.5, 0.0, 0.5383], ["N", 0.6667, 0.3333, 0.5383], ["N", 0.8333, 0.6667, 0.5383], ["N", 0.8333, 0.1667, 0.5383], ["Ga", 0.0, 0.5, 0.4958], ["Ga", 0.1667, 0.8333, 0.4958], ["Ga", 0.0, 0.0, 0.4958], ["Ga", 0.1667, 0.3333, 0.4958], ["Ga", 0.3333, 0.6667, 0.4958], ["Ga", 0.3333, 0.1667, 0.4958], ["Ga", 0.5, 0.5, 0.4958], ["Ga", 0.6667, 0.8333, 0.4958], ["Ga", 0.5, 0.0, 0.4958], ["Ga", 0.6667, 0.3333, 0.4958], ["Ga", 0.8333, 0.6667, 0.4958], ["Ga", 0.8333, 0.1667, 0.4958], ["N", 0.1667, 0.6667, 0.482], ["N", 0.3333, 1.0, 0.482], ["N", 0.1667, 0.1667, 0.482], ["N", 0.3333, 0.5, 0.482], ["N", 0.5, 0.8333, 0.482], ["N", 0.5, 0.3333, 0.482], ["N", 0.6667, 0.6667, 0.482], ["N", 0.8333, 1.0, 0.482], ["N", 0.6667, 0.1667, 0.482], ["N", 0.8333, 0.5, 0.482], ["N", 0.0, 0.8333, 0.482], ["N", 1.0, 0.3333, 0.482], ["Ga", 0.1667, 0.6667, 0.4395], ["Ga", 0.3333, 1.0, 0.4395], ["Ga", 0.1667, 0.1667, 0.4395], ["Ga", 0.3333, 0.5, 0.4395], ["Ga", 0.5, 0.8333, 0.4395], ["Ga", 0.5, 0.3333, 0.4395], ["Ga", 0.6667, 0.6667, 0.4395], ["Ga", 0.8333, 1.0, 0.4395], ["Ga", 0.6667, 0.1667, 0.4395], ["Ga", 0.8333, 0.5, 0.4395], ["Ga", 0.0, 0.8333, 0.4395], ["Ga", 1.0, 0.3333, 0.4395], ["N", 0.0, 0.5, 0.4256], ["N", 0.1667, 0.8333, 0.4256], ["N", 0.0, 0.0, 0.4256], ["N", 0.1667, 0.3333, 0.4256], ["N", 0.3333, 0.6667, 0.4256], ["N", 0.3333, 0.1667, 0.4256], ["N", 0.5, 0.5, 0.4256], ["N", 0.6667, 0.8333, 0.4256], ["N", 0.5, 0.0, 0.4256], ["N", 0.6667, 0.3333, 0.4256], ["N", 0.8333, 0.6667, 0.4256], ["N", 0.8333, 0.1667, 0.4256], ["Ga", 0.0, 0.5, 0.3832], ["Ga", 0.1667, 0.8333, 0.3832], ["Ga", 0.0, 0.0, 0.3832], ["Ga", 0.1667, 0.3333, 0.3832], ["Ga", 0.3333, 0.6667, 0.3832], ["Ga", 0.3333, 0.1667, 0.3832], ["Ga", 0.5, 0.5, 0.3832], ["Ga", 0.6667, 0.8333, 0.3832], ["Ga", 0.5, 0.0, 0.3832], ["Ga", 0.6667, 0.3333, 0.3832], ["Ga", 0.8333, 0.6667, 0.3832], ["Ga", 0.8333, 0.1667, 0.3832], ["N", 0.1667, 0.6667, 0.3693], ["N", 0.3333, 1.0, 0.3693], ["N", 0.1667, 0.1667, 0.3693], ["N", 0.3333, 0.5, 0.3693], ["N", 0.5, 0.8333, 0.3693], ["N", 0.5, 0.3333, 0.3693], ["N", 0.6667, 0.6667, 0.3693], ["N", 0.8333, 1.0, 0.3693], ["N", 0.6667, 0.1667, 0.3693], ["N", 0.8333, 0.5, 0.3693], ["N", 0.0, 0.8333, 0.3693], ["N", 1.0, 0.3333, 0.3693], ["H", 0.3333, 1.0, 0.3472], ["H", 0.1667, 0.1667, 0.3472], ["H", 0.3333, 0.5, 0.3472], ["H", 0.5, 0.8333, 0.3472], ["H", 0.6667, 0.6667, 0.3472], ["H", 0.6667, 0.1667, 0.3472], ["H", 0.8333, 0.5, 0.3472], ["H", 0.0, 0.8333, 0.3472], ["H", 1.0, 0.3333, 0.3472], ["Ga", 0.0004, 0.5015, 0.9992], ["Ga", 0.1667, 0.8352, 0.0], ["Ga", 0.0008, 0.003, 0.0004], ["Ga", 0.165, 0.3349, 0.9996], ["Ga", 0.3316, 0.6681, 0.0014], ["Ga", 0.3304, 0.1682, 0.0001], ["Ga", 0.501, 0.5016, 0.9997], ["Ga", 0.6691, 0.8315, 0.0004], ["Ga", 0.4984, 0.001, 0.0008], ["Ga", 0.6634, 0.3334, 0.9993], ["Ga", 0.8314, 0.6618, 0.9988], ["Ga", 0.8318, 0.1654, 0.0018], ["N", 0.1638, 0.6673, 0.0142], ["N", 0.3321, 0.002, 0.0142], ["N", 0.1654, 0.1691, 0.0142], ["N", 0.3334, 0.5002, 0.0138], ["N", 0.5026, 0.8348, 0.0139], ["N", 0.499, 0.3342, 0.0136], ["N", 0.6682, 0.6653, 0.0139], ["N", 0.8332, 0.9992, 0.0145], ["N", 0.6652, 0.1686, 0.0142], ["N", 0.8322, 0.4979, 0.0133], ["N", 0.9969, 0.8323, 0.0131], ["N", 0.9995, 0.3354, 0.0139], ["Ga", 0.1658, 0.6666, 0.0563], ["Ga", 0.3331, 0.0003, 0.0563], ["Ga", 0.1666, 0.1672, 0.0563], ["Ga", 0.3334, 0.4996, 0.0561], ["Ga", 0.5007, 0.8338, 0.0563], ["Ga", 0.5, 0.3335, 0.056], ["Ga", 0.6671, 0.6664, 0.0562], ["Ga", 0.8334, 0.9996, 0.0566], ["Ga", 0.6663, 0.1673, 0.0563], ["Ga", 0.8333, 0.4997, 0.0559], ["Ga", 0.9993, 0.8329, 0.0558], ["Ga", 0.0005, 0.3342, 0.0562], ["N", 0.0, 0.5, 0.0702], ["N", 0.1667, 0.8333, 0.0702], ["N", 0.0, 0.0, 0.0702], ["N", 0.1667, 0.3333, 0.0702], ["N", 0.3333, 0.6667, 0.0702], ["N", 0.3333, 0.1667, 0.0702], ["N", 0.5, 0.5, 0.0702], ["N", 0.6667, 0.8333, 0.0702], ["N", 0.5, 0.0, 0.0702], ["N", 0.6667, 0.3333, 0.0702], ["N", 0.8333, 0.6667, 0.0702], ["N", 0.8333, 0.1667, 0.0702], ["Ga", 0.0, 0.5, 0.1127], ["Ga", 0.1667, 0.8333, 0.1127], ["Ga", 0.0, 0.0, 0.1127], ["Ga", 0.1667, 0.3333, 0.1127], ["Ga", 0.3333, 0.6667, 0.1127], ["Ga", 0.3333, 0.1667, 0.1127], ["Ga", 0.5, 0.5, 0.1127], ["Ga", 0.6667, 0.8333, 0.1127], ["Ga", 0.5, 0.0, 0.1127], ["Ga", 0.6667, 0.3333, 0.1127], ["Ga", 0.8333, 0.6667, 0.1127], ["Ga", 0.8333, 0.1667, 0.1127], ["N", 0.1667, 0.6667, 0.1265], ["N", 0.3333, 1.0, 0.1265], ["N", 0.1667, 0.1667, 0.1265], ["N", 0.3333, 0.5, 0.1265], ["N", 0.5, 0.8333, 0.1265], ["N", 0.5, 0.3333, 0.1265], ["N", 0.6667, 0.6667, 0.1265], ["N", 0.8333, 1.0, 0.1265], ["N", 0.6667, 0.1667, 0.1265], ["N", 0.8333, 0.5, 0.1265], ["N", 0.0, 0.8333, 0.1265], ["N", 1.0, 0.3333, 0.1265], ["Ga", 0.1667, 0.6667, 0.169], ["Ga", 0.3333, 1.0, 0.169], ["Ga", 0.1667, 0.1667, 0.169], ["Ga", 0.3333, 0.5, 0.169], ["Ga", 0.5, 0.8333, 0.169], ["Ga", 0.5, 0.3333, 0.169], ["Ga", 0.6667, 0.6667, 0.169], ["Ga", 0.8333, 1.0, 0.169], ["Ga", 0.6667, 0.1667, 0.169], ["Ga", 0.8333, 0.5, 0.169], ["Ga", 0.0, 0.8333, 0.169], ["Ga", 1.0, 0.3333, 0.169], ["N", 0.0, 0.5, 0.1829], ["N", 0.1667, 0.8333, 0.1829], ["N", 0.0, 0.0, 0.1829], ["N", 0.1667, 0.3333, 0.1829], ["N", 0.3333, 0.6667, 0.1829], ["N", 0.3333, 0.1667, 0.1829], ["N", 0.5, 0.5, 0.1829], ["N", 0.6667, 0.8333, 0.1829], ["N", 0.5, 0.0, 0.1829], ["N", 0.6667, 0.3333, 0.1829], ["N", 0.8333, 0.6667, 0.1829], ["N", 0.8333, 0.1667, 0.1829], ["Ga", 0.0, 0.5, 0.2253], ["Ga", 0.1667, 0.8333, 0.2253], ["Ga", 0.0, 0.0, 0.2253], ["Ga", 0.1667, 0.3333, 0.2253], ["Ga", 0.3333, 0.6667, 0.2253], ["Ga", 0.3333, 0.1667, 0.2253], ["Ga", 0.5, 0.5, 0.2253], ["Ga", 0.6667, 0.8333, 0.2253], ["Ga", 0.5, 0.0, 0.2253], ["Ga", 0.6667, 0.3333, 0.2253], ["Ga", 0.8333, 0.6667, 0.2253], ["Ga", 0.8333, 0.1667, 0.2253], ["N", 0.1667, 0.6667, 0.2392], ["N", 0.3333, 1.0, 0.2392], ["N", 0.1667, 0.1667, 0.2392], ["N", 0.3333, 0.5, 0.2392], ["N", 0.5, 0.8333, 0.2392], ["N", 0.5, 0.3333, 0.2392], ["N", 0.6667, 0.6667, 0.2392], ["N", 0.8333, 1.0, 0.2392], ["N", 0.6667, 0.1667, 0.2392], ["N", 0.8333, 0.5, 0.2392], ["N", 0.0, 0.8333, 0.2392], ["N", 1.0, 0.3333, 0.2392], ["H", 0.3333, 1.0, 0.2613], ["H", 0.1667, 0.1667, 0.2613], ["H", 0.3333, 0.5, 0.2613], ["H", 0.5, 0.8333, 0.2613], ["H", 0.6667, 0.6667, 0.2613], ["H", 0.6667, 0.1667, 0.2613], ["H", 0.8333, 0.5, 0.2613], ["H", 0.0, 0.8333, 0.2613], ["H", 1.0, 0.3333, 0.2613], ["O", 0.7201, 0.0813, 0.8109], ["Mg", 0.1745, 0.316, 0.7175], ["Mg", 0.3268, 0.1547, 0.7193], ["O", 0.8247, 0.1676, 0.6494], ["O", 0.5238, 0.6657, 0.7031], ["Mg", 0.0269, 0.0084, 0.7176], ["Mg", 0.0577, 0.1245, 0.7779], ["Mg", 0.5688, 0.9165, 0.7881], ["P", 0.1183, 0.1733, 0.873], ["O", 0.6955, 0.5156, 0.702], ["O", 0.8529, 0.876, 0.8058], ["O", 0.1388, 0.0273, 0.8002], ["O", 0.7179, 0.86, 0.7599], ["Mg", 0.329, 0.0029, 0.668], ["O", 0.4687, 0.335, 0.9088], ["Mg", 0.39, 0.4307, 0.8842], ["P", 0.765, 0.5578, 0.8636], ["Mg", 0.6846, 0.8407, 0.718], ["Mg", 0.7919, 0.2262, 0.7809], ["O", 0.3338, 0.5132, 0.9151], ["O", 0.7138, 0.6378, 0.7801], ["O", 0.0038, 0.0314, 0.8601], ["Mg", 0.4938, 0.8252, 0.6696], ["O", 0.4064, 0.9185, 0.8116], ["Mg", 0.4829, 0.1594, 0.9412], ["Mg", 0.8332, 0.1627, 0.7244], ["O", 0.3256, 0.0136, 0.9124], ["O", 0.1797, 0.1743, 0.7433], ["O", 0.2699, 0.2065, 0.8621], ["Mg", 0.9958, 0.1704, 0.9405], ["O", 0.7366, 0.5967, 0.8943], ["O", 0.8514, 0.353, 0.7096], ["Mg", 0.2145, 0.4422, 0.8309], ["O", 0.6591, 0.3323, 0.9581], ["O", 0.1538, 0.5398, 0.8038], ["Mg", 0.0124, 0.8597, 0.6651], ["O", 0.5055, 0.5085, 0.9593], ["O", 0.1241, 0.1679, 0.9063], ["O", 0.8472, 0.6764, 0.6492], ["Mg", 0.8165, 0.0042, 0.8359], ["O", 0.111, 0.4745, 0.7029], ["Mg", 0.8805, 0.8339, 0.8796], ["Mg", 0.6416, 0.3144, 0.7214], ["Mg", 0.834, 0.0055, 0.6687], ["P", 0.8053, 0.1723, 0.8989], ["O", 0.4982, 0.0035, 0.9607], ["O", 0.9866, 0.614, 0.7045], ["O", 0.0141, 0.5027, 0.7507], ["P", 0.7245, 0.7792, 0.7866], ["O", 0.8411, 0.8399, 0.6955], ["O", 0.7725, 0.4247, 0.8628], ["Mg", 0.016, 0.6791, 0.9396], ["O", 0.3459, 0.8005, 0.6991], ["O", 0.2065, 0.3111, 0.7995], ["O", 0.6803, 0.0033, 0.701], ["O", 0.6454, 0.1674, 0.7511], ["O", 0.0034, 0.0092, 0.9597], ["Mg", 0.7132, 0.2428, 0.8383], ["O", 0.9985, 0.0127, 0.6466], ["Mg", 0.0007, 0.3241, 0.6659], ["O", 0.7854, 0.1496, 0.8659], ["Mg", 0.4974, 0.3207, 0.6656], ["O", 0.4989, 0.1653, 0.6945], ["O", 0.3343, 0.6524, 0.6494], ["Mg", 0.4845, 0.6673, 0.9427], ["O", 0.0902, 0.7503, 0.7923], ["O", 0.4594, 0.2927, 0.7995], ["O", 0.6438, 0.5379, 0.8425], ["O", 0.1861, 0.6899, 0.9104], ["Mg", 0.3335, 0.3475, 0.9409], ["P", 0.9925, 0.4887, 0.7179], ["O", 0.6735, 0.3317, 0.6496], ["O", 0.8305, 0.6516, 0.9576], ["P", 0.3949, 0.9484, 0.8438], ["O", 0.8259, 0.1579, 0.962], ["Mg", 0.338, 0.839, 0.9395], ["Mg", 0.645, 0.4839, 0.9355], ["Mg", 0.831, 0.5059, 0.6675], ["Mg", 0.3411, 0.6702, 0.8897], ["O", 0.7978, 0.0343, 0.9101], ["O", 0.9529, 0.2236, 0.7623], ["Mg", 0.448, 0.958, 0.7286], ["Mg", 0.1835, 0.6755, 0.67], ["O", 0.3383, 0.3411, 0.6923], ["Mg", 0.0248, 0.8456, 0.8186], ["O", 0.4885, 0.9855, 0.6485], ["O", 0.3807, 0.5606, 0.856], ["O", 0.1685, 0.3347, 0.6477], ["O", 0.4993, 0.8189, 0.9163], ["Mg", 0.3492, 0.489, 0.6633], ["O", 0.9919, 0.169, 0.6983], ["O", 0.159, 0.3361, 0.9591], ["O", 0.1043, 0.2933, 0.8609], ["O", 0.173, 0.0194, 0.6912], ["O", 0.593, 0.7549, 0.8044], ["O", 0.0054, 0.8418, 0.912], ["O", 0.6643, 0.8333, 0.6495], ["Mg", 0.8649, 0.6992, 0.7215], ["O", 0.4174, 0.8066, 0.7595], ["O", 0.9814, 0.8598, 0.745], ["O", 0.44, 0.8608, 0.8622], ["Mg", 0.1676, 0.0047, 0.9392], ["Mg", 0.1334, 0.411, 0.7722], ["O", 0.9002, 0.6948, 0.8525], ["Mg", 0.5719, 0.6739, 0.8428], ["O", 0.6775, 0.1733, 0.9122], ["Mg", 0.3455, 0.3383, 0.7675], ["O", 0.5214, 0.5034, 0.648], ["O", 0.3379, 0.1668, 0.6454], ["Mg", 0.2791, 0.193, 0.8186], ["O", 0.4906, 0.3307, 0.7422], ["Mg", 0.1741, 0.5133, 0.9392], ["Mg", 0.1735, 0.845, 0.8918], ["O", 0.4913, 0.1079, 0.8506], ["Mg", 0.485, 0.1788, 0.7697], ["O", 0.1691, 0.8406, 0.9602], ["Mg", 0.5017, 0.4829, 0.7171], ["O", 0.3256, 0.1749, 0.96], ["Mg", 0.2652, 0.7424, 0.7901], ["O", 0.7881, 0.3847, 0.8021], ["O", 0.7147, 0.8397, 0.8629], ["O", 0.1666, 0.8287, 0.6494], ["Mg", 0.9816, 0.5477, 0.7937], ["O", 0.3362, 0.0244, 0.7489], ["Mg", 0.6161, 0.9133, 0.884], ["Mg", 0.1501, 0.9191, 0.766], ["O", 0.2426, 0.9065, 0.8515], ["Mg", 0.856, 0.8313, 0.9448], ["Mg", 0.6532, 0.9822, 0.9442], ["Mg", 0.1764, 0.1687, 0.6646], ["O", 0.9377, 0.2972, 0.9108], ["Mg", 0.6814, 0.6756, 0.6688], ["Mg", 0.6483, 0.4551, 0.8027], ["O", 0.3263, 0.6717, 0.962], ["O", 0.2996, 0.4725, 0.7452], ["Mg", 0.4054, 0.1655, 0.884], ["O", 0.996, 0.5, 0.958], ["Mg", 0.6448, 0.1451, 0.6679], ["Mg", 0.8256, 0.3229, 0.9453], ["O", 0.0011, 0.4991, 0.6506], ["O", 0.6786, 0.8253, 0.9596], ["Mg", 0.367, 0.6666, 0.7279]]}, "definitions": "The barrier for holes is the channel's valence edge less the insulator's, and that for electrons is the insulator's conduction edge less the channel's. By our own rule, the glass's valence edge passes over one filled level for every 20 anions, which in oxides usually puts it 0.2 to 0.7 eV under the highest, and with nitrogen can put it further. Its conduction edge passes over up to as many empty levels that are spread over fewer than ten atoms.", "run_times": ["r²SCAN and HSE06 on the channel's crystal (4 atoms): 11 s on 16 vCPUs (Intel Xeon).", "melt, quench and vibrations of the glass with PET-MAD, 6 runs (129 atoms): 1,423 to 2,950 s each on 4 vCPUs (AMD EPYC, Intel Xeon).", "r²SCAN relaxation of the glass in the DFT code, 6 runs (129 atoms): 160 to 413 s each on 16 vCPUs (Intel Xeon).", "levels of the glass in the DFT code, once with HSE06 and twice with dielectric-dependent PBE0, 6 runs (129 atoms): 601 to 779 s each on 16 vCPUs (Intel Xeon).", "melt and quench of the insulator on the channel with PET-MAD, 10 runs (310 atoms): 1,066 to 3,032 s each on 16 vCPUs (AMD EPYC, Intel Xeon).", "r²SCAN relaxation of the stack in the DFT code, 10 runs (400 atoms): 438 to 1,544 s each on 16 vCPUs (Intel Xeon)."]}